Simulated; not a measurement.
{"formula": "K2SO4", "space_group": "Pnma", "property": "the elastic constants, and the bulk, shear and Young's moduli", "method": {"name": "small strains, starting from the crystal as relaxed in rVV10", "program": "VASP 6.6.1", "run_in": "rVV10", "as_run": ["VASP strained the relaxed crystal, in rVV10."], "in_general": "The cell is strained slightly along each independent direction, its atoms are relaxed, and the elastic constants are read from the stresses, in the ground state's own method and magnetic order. The moduli are Hill's means for a dense polycrystal at 0 K. They say how a perfect crystal gives at first, and nothing of when it yields or breaks. Our DFT code, VASP or ABINIT gives the forces and stresses, and our own scripts fit the constants to them. Outside our DFT code they also relax the atoms, and they correct VASP's stress for its cutoff."}, "notes": ["VASP strained the relaxed crystal, in rVV10."], "values": {"bulk_modulus_in_GPa": 37, "shear_modulus_in_GPa": 19, "Young's_modulus_in_GPa": 49}, "structure": {"cell": {"a": 7.447, "b": 5.738, "c": 10.038}, "sites": [["K", "4c", 0.0116, 0.25, 0.2022], ["K", "4c", 0.3297, 0.25, 0.9106], ["S", "4c", 0.2677, 0.25, 0.58], ["O", "4c", 0.2002, 0.25, 0.4382], ["O", "4c", 0.4686, 0.25, 0.5833], ["O", "8d", 0.1971, 0.0358, 0.6492]], "relaxed_in": "rVV10", "starting_structure": "a measured one from the Crystallography Open Database"}, "notes_on_the_results": {"notes": ["Elastic constants in GPa (atoms relaxed under strains of about 1%, x along a and y in the plane of a and b): C₁₁ = 69.1, C₁₂ = 25.1, C₁₃ = 23.1, C₂₂ = 59.5, C₂₃ = 22.1, C₃₃ = 65.5, C₄₄ = 13.5, C₅₅ = 21.9, C₆₆ = 21.1.", "A polycrystal, by Hill's mean: bulk modulus 37.1 GPa, shear modulus 19.2 GPa, Young's modulus 49.1 GPa, Poisson's ratio 0.28."]}, "run_times": {"this_calculation": ["The learned potential PET-OMat, finite-difference Hessian to precondition DFT's relaxation, 7 runs (28 atoms): 11 to 12 s each on 4 vCPUs (Intel Xeon), summing to 81 s.", "VASP, rVV10 relaxation in a fixed cell for the elastic constants, 7 runs (28 atoms, 54 k-points): from 2.7 min (2 steps) to 20 min (5 steps) on 32 vCPUs, summing to 75 min.", "Together these used 40 vCPU-hours."]}}